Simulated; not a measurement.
{"formula": "Rb2MgH4", "space_group": "Pnma", "property": "Seebeck coefficient against doping and temperature", "of": {"carriers": "electrons"}, "method": {"name": "Boltzmann equation at a constant relaxation time, on r²SCAN's bands with spin–orbit coupling", "program": "The DFT code and BoltzTraP2 26.3.1", "known_error": "In our only tests with gaps over 1 eV in r²SCAN, on three oxides and TiCoSb, whose gaps reach 2.2 eV, it fell short of all 14 measured coefficients, typically by a third."}, "notes": ["BoltzTraP2 interpolated the bands from 129 k-points that symmetry leaves distinct, and misses further points near the edges by about 3 meV.", "Each mass is that of one parabolic band with as many electrons and the same conductivity or Seebeck coefficient.", "The values without an axis are for grains of all orientations side by side.", "While one sign of carrier conducts, the coefficient depends on how the relaxation time changes with energy, and not on its length. The second set of values has scattering in proportion to the density of states, which in doped crystals missed measurements by more, nearly always falling short, and sometimes had the wrong sign.", "The highest power factor is sought among the dopings of 10¹⁷ to 10²¹ per cm³ that give the coefficient the carriers' own sign, and leave the Fermi level within 0.5 eV of the gap.", "Doping only moves the Fermi level in the static crystal's bands, which is crude at 10²¹ per cm³. Phonon drag and polarons are left out, and whether the crystal can be so doped or so heated isn't calculated.", "The remaining notes are on the crystal's structure and ground state.", "The gap in r²SCAN is typically 20 to 30% too narrow, by our tests."], "structure": {"cell": {"a": 8.136, "b": 6.319, "c": 11.138}, "sites": [["Rb", "4c", 0.009, 0.25, 0.1979], ["Rb", "4c", 0.3462, 0.25, 0.9151], ["Mg", "4c", 0.2762, 0.25, 0.5794], ["H", "4c", 0.188, 0.25, 0.4259], ["H", "4c", 0.5013, 0.25, 0.5801], ["H", "8d", 0.1935, 0.0126, 0.6534]], "relaxed_in": "r²SCAN", "starting_structure": "a calculated one from the Materials Project"}, "values": {"net_doping_per_cm3": [1e+18, 1e+19, 1e+20, 1e+21], "seebeck_coefficient_microvolt_per_K": {"300 K": [-580, -383, -191, -34], "600 K": [-649, -450, -253, -74], "900 K": [-690, -491, -294, -112]}, "seebeck_coefficient_with_scattering_by_density_of_states_microvolt_per_K": {"300 K": [-538, -343, -168, -20], "600 K": [-624, -426, -232, -37], "900 K": [-658, -460, -262, -62]}, "seebeck_coefficient_by_axis_microvolt_per_K": {"a": {"300 K": [-584, -387, -194, -38], "600 K": [-654, -455, -258, -84], "900 K": [-697, -499, -302, -121]}, "b": {"300 K": [-583, -385, -194, -30], "600 K": [-647, -449, -251, -59], "900 K": [-680, -482, -284, -91]}, "c": {"300 K": [-565, -368, -178, -26], "600 K": [-637, -439, -243, -72], "900 K": [-684, -486, -290, -119]}}, "conductivity_over_relaxation_time_1e18_per_ohm_m_s": {"300 K": [0.035, 0.34, 3.4, 29], "600 K": [0.032, 0.32, 3.1, 26], "900 K": [0.029, 0.29, 2.8, 24]}, "conductivity_over_relaxation_time_by_axis_1e18_per_ohm_m_s": {"a": {"300 K": [0.05, 0.5, 4.9, 44], "600 K": [0.047, 0.47, 4.7, 42], "900 K": [0.044, 0.44, 4.3, 38]}, "b": {"300 K": [0.034, 0.34, 3.4, 29], "600 K": [0.032, 0.32, 3.2, 25], "900 K": [0.028, 0.28, 2.8, 22]}, "c": {"300 K": [0.02, 0.2, 1.8, 13], "600 K": [0.016, 0.16, 1.6, 12], "900 K": [0.014, 0.14, 1.4, 11]}}, "fermi_level_above_the_conduction_band_bottom_eV": {"300 K": [-0.11, -0.05, 0.02, 0.2], "600 K": [-0.27, -0.15, -0.02, 0.19], "900 K": [-0.45, -0.27, -0.09, 0.16]}, "conductivity_mass_in_electron_masses": {"300 K": [0.82, 0.82, 0.84, 0.99], "600 K": [0.89, 0.89, 0.9, 1.1], "900 K": [0.98, 0.99, 1.0, 1.2]}, "seebeck_mass_in_electron_masses": {"300 K": [2.0, 2.0, 1.9, 1.1], "600 K": [1.7, 1.7, 1.6, 1.3], "900 K": [1.5, 1.5, 1.5, 1.4]}, "highest_power_factor_over_relaxation_time_1e10_W_per_m_K2_s": {"300 K": 13, "600 K": 24, "900 K": 34}, "doping_at_that_power_factor_per_cm3": {"300 K": 1e+20, "600 K": 3e+20, "900 K": 4e+20}, "seebeck_coefficient_at_that_power_factor_microvolt_per_K": {"300 K": -161, "600 K": -173, "900 K": -173}, "gap_of_these_bands_eV": 4.44}, "ground_state": {"method": "r²SCAN", "program": "dft", "energy_above_hull_meV_per_atom": 27, "magnetic_order": "none"}, "notes_on_the_results": {"notes": ["The bands have a gap of 4.44 eV, against a gap of 4.44 eV without spin–orbit coupling.", "Within 0.3 eV of their bottom, the conduction bands have minima at the zone-boundary point k = (0, 0.5, 0.5) (one valley, shared by 2 bands) and at a point near k = (0, 0.32, 0) (2 valleys, 0.01 eV higher). Here k is in the reciprocal axes of the conventional cell. Valleys with a barrier of under 15 meV between them count as one.", "The remaining notes are on the crystal's structure and ground state.", "The crystal lies 27 meV per atom above another structure of this formula, one built by analogy in space group I4/mmm."]}, "run_times": {"this_property": ["r²SCAN+SOC single point with band energies, 3 runs (28 atoms, 16 k-points): from 11 s (bands at 20 k-points) to 35 s (bands at 44 k-points) on 16 vCPUs, summing to 80 s.", "BoltzTraP2, band interpolation and Boltzmann transport (28 atoms, 20 bands, 129 irreducible k-points): 4 s on 4 vCPUs (AMD EPYC).", "BoltzTraP2, band interpolation and search for valleys (28 atoms, 20 bands, 129 irreducible k-points): 3 s on 4 vCPUs (AMD EPYC).", "Together these used 22 vCPU-minutes."]}}